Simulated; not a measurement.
{"formula": "C15H11BrF3NO2S", "space_group": "P2_1", "property": "electric field gradients and quadrupole couplings", "method": {"name": "r²SCAN+rVV10", "program": "dft", "known_error": "In our tests on 74 crystals, 83 quadrupole couplings of various elements lay typically 10% from the measured ones, and within 25% four times in five, though small ones can be far off."}, "notes": ["The gradients are for atoms at rest. Vzz is the tensor's principal value of largest size. A coupling is the size of eQVzz/h, for the isotope's tabulated quadrupole moment Q (Stone, IAEA, INDC(NDS)-0833, 2021). A site's number counts its element's sites in the structure's order.", "Our tests had no ²H, and no ¹⁴N in a molecule. Where water or a CH₃, NH₃ or NH₄ group turns, a measured coupling is an average, and can be far smaller.", "The remaining notes are on the crystal's structure and ground state.", "In a crystal of molecules, the gap in r²SCAN+rVV10 was typically 35 to 45% narrower than by G₀W₀ in our tests."], "caution": "Some of these results are doubtful; see the notes after them.", "values": {"sites": {"C1": {"Vzz_1e21_V_per_m2": 2.86, "asymmetry": 0.09}, "C2": {"Vzz_1e21_V_per_m2": -3.77, "asymmetry": 1.0}, "C3": {"Vzz_1e21_V_per_m2": 2.36, "asymmetry": 0.12}, "C4": {"Vzz_1e21_V_per_m2": 2.63, "asymmetry": 0.18}, "C5": {"Vzz_1e21_V_per_m2": -2.46, "asymmetry": 0.33}, "C6": {"Vzz_1e21_V_per_m2": 2.54, "asymmetry": 0.16}, "C7": {"Vzz_1e21_V_per_m2": 0.7, "asymmetry": 0.67}, "C8": {"Vzz_1e21_V_per_m2": -1.41, "asymmetry": 0.15}, "C9": {"Vzz_1e21_V_per_m2": 3.96, "asymmetry": 0.3}, "C10": {"Vzz_1e21_V_per_m2": 2.87, "asymmetry": 0.17}, "C11": {"Vzz_1e21_V_per_m2": 2.22, "asymmetry": 0.55}, "C12": {"Vzz_1e21_V_per_m2": 2.08, "asymmetry": 0.27}, "C13": {"Vzz_1e21_V_per_m2": -2.22, "asymmetry": 0.51}, "C14": {"Vzz_1e21_V_per_m2": 1.79, "asymmetry": 0.34}, "C15": {"Vzz_1e21_V_per_m2": 1.26, "asymmetry": 0.68}, "H1": {"Vzz_1e21_V_per_m2": 2.74, "asymmetry": 0.05, "isotope": "2H", "quadrupole_coupling_size_MHz": 0.19, "highest_NQR_line_MHz": 0.145}, "H2": {"Vzz_1e21_V_per_m2": 2.85, "asymmetry": 0.07, "isotope": "2H", "quadrupole_coupling_size_MHz": 0.197, "highest_NQR_line_MHz": 0.151}, "H3": {"Vzz_1e21_V_per_m2": 2.73, "asymmetry": 0.03, "isotope": "2H", "quadrupole_coupling_size_MHz": 0.189, "highest_NQR_line_MHz": 0.143}, "H4": {"Vzz_1e21_V_per_m2": 2.88, "asymmetry": 0.07, "isotope": "2H", "quadrupole_coupling_size_MHz": 0.199, "highest_NQR_line_MHz": 0.153}, "H5": {"Vzz_1e21_V_per_m2": 2.87, "asymmetry": 0.08, "isotope": "2H", "quadrupole_coupling_size_MHz": 0.198, "highest_NQR_line_MHz": 0.152}, "H6": {"Vzz_1e21_V_per_m2": 2.93, "asymmetry": 0.06, "isotope": "2H", "quadrupole_coupling_size_MHz": 0.202, "highest_NQR_line_MHz": 0.155}, "H7": {"Vzz_1e21_V_per_m2": 2.72, "asymmetry": 0.04, "isotope": "2H", "quadrupole_coupling_size_MHz": 0.188, "highest_NQR_line_MHz": 0.143}, "H8": {"Vzz_1e21_V_per_m2": 2.77, "asymmetry": 0.03, "isotope": "2H", "quadrupole_coupling_size_MHz": 0.191, "highest_NQR_line_MHz": 0.145}, "H9": {"Vzz_1e21_V_per_m2": 2.75, "asymmetry": 0.02, "isotope": "2H", "quadrupole_coupling_size_MHz": 0.19, "highest_NQR_line_MHz": 0.144}, "H10": {"Vzz_1e21_V_per_m2": 2.71, "asymmetry": 0.02, "isotope": "2H", "quadrupole_coupling_size_MHz": 0.188, "highest_NQR_line_MHz": 0.142}, "H11": {"Vzz_1e21_V_per_m2": 2.64, "asymmetry": 0.03, "isotope": "2H", "quadrupole_coupling_size_MHz": 0.182, "highest_NQR_line_MHz": 0.138}, "O1": {"Vzz_1e21_V_per_m2": 18.1, "asymmetry": 0.99, "isotope": "17O", "quadrupole_coupling_size_MHz": 11.2, "highest_NQR_line_MHz": 2.97}, "O2": {"Vzz_1e21_V_per_m2": -23.5, "asymmetry": 0.84, "isotope": "17O", "quadrupole_coupling_size_MHz": 14.5, "highest_NQR_line_MHz": 3.95}, "N": {"Vzz_1e21_V_per_m2": -13.5, "asymmetry": 0.69, "isotope": "14N", "quadrupole_coupling_size_MHz": 6.65, "highest_NQR_line_MHz": 6.13}, "S": {"Vzz_1e21_V_per_m2": 17.1, "asymmetry": 0.58, "isotope": "33S", "quadrupole_coupling_size_MHz": 28.6, "highest_NQR_line_MHz": 15.1}, "Br": {"Vzz_1e21_V_per_m2": 79.6, "asymmetry": 0.06, "Vzz_axis": "towards a neighbouring C", "isotope": "79Br", "quadrupole_coupling_size_MHz": 594, "highest_NQR_line_MHz": 297}, "F1": {"Vzz_1e21_V_per_m2": 28.1, "asymmetry": 0.02}, "F2": {"Vzz_1e21_V_per_m2": 27.6, "asymmetry": 0.04}, "F3": {"Vzz_1e21_V_per_m2": 27.6, "asymmetry": 0.04}}}, "structure": {"cell": {"a": 5.665, "b": 10.05, "c": 13.38, "beta": 100.89}, "sites": [["C", "2a", 0.0083, 0, 0.3414], ["C", "2a", 0.0335, 0.967, 0.1675], ["C", "2a", 0.0713, 0.3427, 0.8337], ["C", "2a", 0.0721, 0.0476, 0.253], ["C", "2a", 0.0961, 0.3748, 0.6583], ["C", "2a", 0.1414, 0.2955, 0.7458], ["C", "2a", 0.2598, 0.1619, 0.7431], ["C", "2a", 0.3194, 0, 0.0645], ["C", "2a", 0.3291, 0.1418, 0.6398], ["C", "2a", 0.3435, 0.3647, 0.259], ["C", "2a", 0.402, 0.3443, 0.5549], ["C", "2a", 0.3993, 0.7837, 0.5999], ["C", "2a", 0.4201, 0.3321, 0.4451], ["C", "2a", 0.4425, 0.8017, 0.7072], ["C", "2a", 0.4648, 0.7338, 0.3766], ["H", "2a", 0.0435, 0.0581, 0.4111], ["H", "2a", 0.1014, 0.2836, 0.9028], ["H", "2a", 0.1375, 0.0832, 0.7582], ["H", "2a", 0.1554, 0.1441, 0.2505], ["H", "2a", 0.2358, 0.7404, 0.5575], ["H", "2a", 0.3229, 0.7692, 0.7566], ["H", "2a", 0.3577, 0.0376, 0.6237], ["H", "2a", 0.3334, 0.6828, 0.4126], ["H", "2a", 0.3701, 0.7749, 0.3046], ["H", "2a", 0.4193, 0.1553, 0.8035], ["H", "2a", 0.4579, 0.4437, 0.5835], ["O", "2a", 0.0903, 0.0171, 0.0765], ["O", "2a", 0.1262, 0.1844, 0.5631], ["N", "2a", 0.1468, 0.3268, 0.5634], ["S", "2a", 0.1908, 0.3988, 0.3556], ["Br", "2a", 0.2031, 0.408, 0.1248], ["F", "2a", 0.344, 0.0606, 0.9787], ["F", "2a", 0.3767, 0.8709, 0.0577], ["F", "2a", 0.4802, 0.0521, 0.1411]], "relaxed_in": "r²SCAN+rVV10", "starting_structure": "a measured one from the Crystallography Open Database"}, "ground_state": {"method": "r²SCAN+rVV10", "program": "dft", "energy_above_hull_meV_per_atom": 357, "magnetic_order": "none"}, "notes_on_the_results": {"notes": ["Among the atoms of Br, Vzz lies along 2 different directions.", "By Löwdin's projections, Br's p orbital along the axis of Vzz holds 1.16 electrons, and the two across it 1.94 each on average. These counts move charge from anions to cations, so they compare only between sites with like neighbours, and to about 0.03 electron. In our tests such counts followed large changes of a gradient, but not always those of about 10%.", "Where the asymmetry is near 1, Vzz's sign and axis say little."]}, "run_times": {"this_property": ["r²SCAN+rVV10 single point with electric field gradients (68 atoms, 56 k-points): 56 s on 16 vCPUs (Intel Xeon).", "r²SCAN+rVV10 single point (68 atoms, 56 k-points): 41 s on 16 vCPUs (AMD EPYC).", "Together these used 26 vCPU-minutes."]}}